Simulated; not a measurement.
{"formula": "ZrN", "space_group": "Fm-3m", "property": "dilute substitutional solute", "of": {"solute": "Pd"}, "method": {"name": "r²SCAN supercell, relaxed in a fixed cell and corrected for its strain", "program": "dft", "known_error": "In pure non-magnetic metals, plain r²SCAN missed 22 measured heats of solution by 0.13 eV on average and up to 0.5, 32 changes of volume by 0.6 Å³ and up to 3.8, with transition metals' the worst, and 18 bindings with a vacancy by 0.07 eV and up to 0.2, and all three heats at saturation were 0.3 to 0.7 eV too high; no compound was checked."}, "notes": ["One atom of Pd took the place of one of Zr or N in a supercell of 54 atoms that repeats every 9.7 Å, and the atoms were relaxed in the fixed cell. Each of two unlike sites was calculated.", "The remaining notes are on the crystal's structure and ground state.", "A real form can lie above another if it is made at high pressure or temperature. DFT can also misrank two forms, as r²SCAN puts rutile above anatase, and hcp Co above bcc."], "values": {"replaces": "Zr", "heat_of_solution_from_its_element_eV": 1.49, "chemical_potential_of_the_replaced_atom_for_that_heat_from_its_element_eV": -2.72, "heat_of_solution_at_saturation_eV": 1.71, "change_of_volume_Å3_per_solute_atom": 2.8, "strongest_binding_with_a_neighbouring_vacancy_that_is_not_rare_at_that_chemical_potential_eV": 0.14, "that_vacancy_is_of": "Zr"}, "structure": {"cell": {"a": 4.586}, "sites": [["Zr", "4a", 0, 0, 0], ["N", "4b", 0.5, 0.5, 0.5]], "relaxed_in": "r²SCAN", "starting_structure": "a measured one from the Crystallography Open Database"}, "ground_state": {"method": "r²SCAN", "program": "dft", "energy_above_hull_meV_per_atom": 16, "magnetic_order": "none"}, "notes_on_the_results": {"notes": ["Its heat of solution on Zr is 1.49 eV, counted from fcc Pd (space group Fm-3m, ferromagnetic in r²SCAN, unlike the real metal; the moments lower that metal by about 10 meV per Pd atom). That is for the growth of the host that favours the solute most, with a chemical potential, counted from the element at 0 K, of −2.72 eV for Zr, in equilibrium with solid Zr₇N₈ from OQMD. The heat would be 2.67 eV on N, in the growth that favours each. So those differences needn't be site preferences. The Pd prefers the site of Zr to that of N by 3.46 eV where the host is grown poorest in Zr, and the site of N to that of Zr by 1.10 eV where it is poorest in N. At saturation the heat on Zr is 1.71 eV, with chemical potentials, counted from the elements at 0 K, of −0.22 eV for Pd and −2.72 eV for Zr, in equilibrium with solid Zr₇N₈ from OQMD and solid ZrPd₃ from the Materials Project. That heat depends on how stable solid Zr₇N₈ really is, for which only a predicted structure was used. The higher the heat at saturation, the less dissolves.", "With the Pd on Zr, relaxing moves the nearest atoms: 6 N by 0.15 Å outwards on average. The Pd ends 0.58 Å off the site, and as nearest neighbours has 4 N at 2.13 to 2.51 Å. By the cell's stress and the host's bulk modulus, each atom of Pd would swell the crystal by 2.8 Å³, or 23% of a mean atom's volume. The Pd has next to no moment.", "On N the Pd would change the volume by +15.5 Å³, and has 6 Zr at 2.49 Å.", "Its binding energy with a vacancy of Zr at 3.24 Å is 0.14 eV, so they attract. There the Pd, which is on Zr, moves 0.89 Å towards the empty site, which is 27% of the way. With other neighbours it is 1.87 eV for N at 2.29 Å. Each is counted from the solute and the vacancy in cells of their own, with every cell corrected for its strain. With the vacancy of N at 2.29 Å, the Pd has gone 47% of the way to that site, and the pair might part more easily by leaving it there. A lone vacancy takes −0.16 eV on Zr and 2.48 eV on N, in the growth for which the heat of solution is given. With a cost under zero, by these energies the host would lose many such atoms in that growth, and a vacancy is rare only by comparison. The vacancies' order may differ at other chemical potentials. No other form of a vacancy was sought, such as one in which another element's atom has moved in or two neighbours have bonded, and that can be much cheaper. A kind that takes over 0.3 eV more than the cheapest is rare, and its binding doesn't count.", "No site between the atoms was calculated. Each cell was relaxed again after the Pd, or a lone vacancy's neighbour, had been pushed 0.3 Å off its place, so that no symmetry could hold it. That lowered the cell's energy by 0.36 eV for the lone Pd on Zr, and the results above are for that form. A lower form may still have been missed. Zero-point motion and the entropy of vibrations are left out.", "The remaining notes are on the crystal's structure and ground state.", "The crystal lies 16 meV per atom above another structure of this formula, one from our own calculations in space group P6_3/mmc."]}, "run_times": {"this_property": ["Choice of a supercell: 4 s on 16 vCPUs (AMD EPYC).", "r²SCAN single point, 6 runs: from 5 s (2 atoms, 18×18×18 k-mesh) to 14 min (54 atoms, 3×3×3 k-mesh, spin-polarised) on 4 vCPUs, summing to 24 min.", "r²SCAN single point, 13 runs: from 10 s (54 atoms, 3×3×3 k-mesh, spin-polarised) to 3.4 min (54 atoms, 6×6×6 k-mesh) on 16 vCPUs, summing to 9.4 min.", "r²SCAN relaxation in a fixed cell, 19 runs (3×3×3 k-mesh): from 7 s (54 atoms, 4 steps) to 4.7 min (53 atoms, 6 steps) on 16 vCPUs, summing to 20 min.", "Together these used 9.6 vCPU-hours.", "Its runs, timed or not, include those on the perfect crystal, but not any shared ones behind its elements' energies and its competing phases."]}}